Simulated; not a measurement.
{"material": "amorphous SiO₂/largely crystalline HfO₂ with an oxide layer of 75% Po and 25% La", "family": "dipole layers between amorphous silica and largely crystalline hafnia", "design": {"dopant": "La", "codopant": "Po", "share": 75}, "added_cations_1e14_per_cm2": {"La": 1.81, "Po": 5.44}, "method": "Learned potentials made this structure. NEP89 quenched the two films, and PET-MAD relaxed them, and then, with every mass set to 25 u, melted the middle of the stack at 5000 K, held it at 3200 K for 4.5 ps, cooled it to 1400 K in 9 ps and then to 100 K, and relaxed it. r²SCAN at 500 eV (PAW, Γ point, dipole correction) then relaxed it for up to 12 steps, towards 0.12 eV/Å. Atoms tagged 0 stayed where the potentials put them, and those tagged 2 moved as one body. The undoped stacks' and crystalline oxides' values were calculated beforehand in the DFT code, with the same PAW files. A threshold shift is the vacuum step of a blank, which is the same stack with a layer of HfO₂, less this stack's.", "check_against_measurements": "This method missed its check: for six elements, differences between mean shifts were 0.32 V off, where 0.25 was allowed and predicting no change gives 0.44. That supports a large change's direction, and not its size. The other quantities are unchecked. No measured shift was compared for Po.", "limits": "There is no silicon channel, gate metal or fixed charge, and the layer was put at the interface by hand. The potentials have no explicit long-range electrostatics. PET-MAD's energies favour large dipoles more than r²SCAN's do, so it probably exaggerates differences between layers. The slab's free faces can set its gap. The melt's height is fixed by an assumed volume for each oxide, which the added thickness mostly repeats.", "note": "This is one small glass. Its step scatters from glass to glass by 0.6 to 1.2 V, depending on the layer, so only the mean of many is a prediction. A state's shares are as the DFT code divides it among the atoms, and another division would give other shares.", "zero_of_the_shifts": "The blank only adds HfO₂ to HfO₂, which should shift nothing, yet its vacuum step lies 0.26 ± 0.05 V from that of the stack with no layer, for an unknown cause. So the zero of these shifts is unsure by about that much, and those from the blank were mostly more negative than the measured ones.", "threshold_shift_of_all_cells_V": {"mean": -0.697, "standard_error": 0.066, "cells": 127, "mean_from_the_stack_with_no_layer": -0.438}, "r2SCAN": {"vacuum_step_hafnia_less_silica_eV": -0.66, "slab_gap_eV": 2.658, "highest_filled_state_shares": {"O": 0.89, "Si": 0.0, "Hf": 0.03, "Po": 0.07, "La": 0.01}, "lowest_empty_state_shares": {"O": 0.47, "Si": 0.01, "Hf": 0.04, "Po": 0.47, "La": 0.01}, "threshold_shift_V": -1.131, "largest_force_left_eV_per_angstrom": 0.6, "dopants": {"La": {"effective_coordination_number": 5.21, "oxygen_bond_angstrom": 2.404, "share_of_its_oxygens_on_Si": 0.17, "share_of_its_oxygens_on_Hf": 0.58}, "Po": {"effective_coordination_number": 3.96, "oxygen_bond_angstrom": 2.104, "share_of_its_oxygens_on_Si": 0.19, "share_of_its_oxygens_on_Hf": 0.57}}, "Si_O_Si_bridges": 46, "oxygens_on_one_Si": 5, "O_O_bonds": 0}, "structure_from_the_learned_potentials": {"cell_angstrom": [10.5, 10.5, 30.0], "elements": "O O Si O Si O Si O O O O Si O Si O O Si O O O O O O Si O O O O Si O O O Si Si Si O O Si O O Si O Si O O Si Si O O Si O Si Si O Si Si O O O O O O O O O O O Si O O Si Si Hf O O Hf O Hf Hf O O O O O O Hf O Hf O O O O O Hf Hf O Hf Hf O O Hf Hf O O Hf Hf Hf O O Hf O Hf O O O O O O Hf Hf O O O Hf O Hf O O O O O O O O O O O O Hf O O O Hf Hf O O Po La O O O O Po O O O Po La O O O Po O O Po O Po", "tags": "11100011000100101010111111001111011110100100110001010000101110011011010122222211221222221121222212211121121121211122221212121121112111112112112111111111111111111111111", "positions_angstrom": [[6.447, 2.753, 10.541], [3.323, 5.816, 10.085], [0.578, 6.535, 11.264], [10.055, 2.446, 9.284], [4.059, 4.326, 6.334], [10.076, 6.903, 8.126], [3.378, 6.275, 11.622], [6.393, 9.017, 18.651], [9.13, 8.247, 6.248], [6.52, 6.773, 8.089], [8.006, 0.011, 6.18], [4.395, 8.937, 11.01], [5.602, 4.932, 6.268], [1.937, 6.441, 6.026], [1.157, 7.517, 10.099], [5.473, 0.71, 6.917], [6.309, 5.657, 12.212], [7.048, 4.171, 8.321], [7.24, 6.964, 12.484], [9.766, 10.467, 8.033], [8.942, 0.37, 10.458], [5.575, 8.14, 10.232], [3.399, 9.496, 9.828], [3.235, 0.595, 9.678], [3.901, 3.411, 10.261], [9.891, 7.275, 12.076], [3.003, 5.303, 5.488], [2.064, 6.485, 7.652], [9.067, 0.295, 12.037], [8.681, 3.777, 10.645], [1.509, 3.879, 9.41], [4.68, 5.719, 12.445], [3.913, 1.186, 6.761], [8.391, 7.859, 11.756], [7.239, 4.01, 9.944], [4.81, 9.842, 12.298], [4.765, 2.437, 12.55], [9.46, 9.825, 6.542], [6.542, 5.314, 10.642], [7.665, 1.368, 8.374], [1.809, 9.397, 6.284], [8.1, 7.86, 10.141], [6.841, 5.403, 7.266], [6.835, 9.361, 8.293], [8.45, 9.349, 12.435], [0.044, 3.677, 10.227], [6.793, 7.977, 9.148], [0.389, 10.054, 5.759], [3.007, 0.001, 6.051], [3.819, 2.116, 13.827], [3.948, 2.685, 6.042], [3.016, 4.392, 9.332], [1.074, 7.456, 8.487], [0.328, 6.162, 5.722], [9.141, 1.09, 9.049], [9.542, 6.713, 6.6], [2.311, 1.775, 13.23], [3.537, 4.511, 7.815], [4.677, 1.0, 10.286], [9.882, 3.732, 18.644], [10.434, 5.275, 10.588], [3.166, 1.264, 8.206], [1.465, 8.93, 7.847], [0.47, 2.939, 11.696], [3.461, 7.858, 11.793], [2.218, 7.992, 5.522], [0.153, 0.457, 12.476], [4.95, 2.423, 10.958], [8.254, 5.712, 6.486], [2.009, 1.072, 10.634], [6.946, 0.243, 7.423], [1.283, 1.546, 11.994], [9.79, 8.742, 24.074], [2.786, 2.244, 22.505], [8.035, 4.648, 24.501], [8.039, 0.834, 22.986], [9.784, 2.247, 22.502], [4.537, 0.834, 22.989], [4.506, 5.038, 19.311], [8.02, 1.082, 20.839], [2.787, 7.492, 22.489], [1.038, 9.886, 24.506], [5.964, 8.47, 14.461], [8.041, 9.891, 24.507], [9.788, 4.965, 22.686], [6.289, 8.743, 24.078], [6.287, 10.219, 22.697], [1.04, 6.08, 22.969], [6.829, 4.47, 13.237], [8.211, 2.976, 15.085], [4.535, 9.89, 24.512], [8.07, 8.862, 20.497], [9.793, 7.493, 22.486], [2.789, 3.498, 24.087], [6.288, 3.501, 24.082], [8.036, 2.205, 24.458], [1.148, 4.957, 19.133], [9.786, 3.499, 24.084], [9.79, 10.219, 22.69], [9.8, 1.004, 18.966], [8.027, 10.362, 19.024], [9.769, 2.435, 20.372], [4.54, 2.203, 24.462], [6.481, 1.16, 18.753], [6.325, 7.751, 20.337], [1.038, 0.833, 22.984], [2.843, 2.378, 20.355], [1.033, 6.286, 20.782], [1.038, 7.444, 24.445], [9.779, 7.681, 20.357], [1.038, 4.642, 24.502], [7.973, 5.043, 19.066], [1.022, 8.842, 20.695], [2.516, 8.997, 18.641], [6.288, 4.966, 22.681], [8.041, 7.45, 24.44], [6.283, 2.245, 22.502], [2.79, 4.963, 22.688], [2.731, 7.699, 20.337], [8.039, 6.083, 22.967], [2.798, 6.294, 18.883], [4.54, 4.647, 24.503], [8.046, 6.337, 20.795], [2.788, 8.741, 24.077], [1.028, 1.067, 20.891], [9.713, 3.737, 16.532], [1.034, 2.2, 24.459], [4.538, 6.381, 20.858], [4.49, 8.814, 20.262], [2.54, 1.088, 18.817], [6.29, 7.496, 22.488], [8.143, 10.303, 16.934], [1.04, 3.555, 20.572], [0.971, 4.901, 16.9], [6.283, 6.325, 18.883], [8.006, 3.579, 20.431], [4.542, 7.449, 24.44], [8.052, 4.716, 17.05], [6.23, 2.369, 20.322], [2.788, 10.217, 22.693], [9.793, 6.275, 18.831], [4.535, 1.14, 20.803], [4.539, 6.082, 22.967], [0.99, 10.312, 19.269], [1.851, 5.993, 12.239], [5.501, 5.86, 15.949], [1.826, 5.095, 14.954], [10.382, 7.572, 16.725], [10.335, 4.555, 14.655], [9.929, 8.959, 18.702], [3.902, 3.32, 14.886], [0.358, 9.636, 15.899], [9.368, 0.359, 15.464], [4.477, 9.175, 16.523], [10.353, 1.887, 16.35], [4.559, 3.648, 20.724], [4.14, 9.322, 14.314], [6.046, 3.734, 16.051], [1.704, 7.026, 15.175], [4.41, 0.822, 14.652], [8.249, 1.476, 12.812], [4.406, 10.054, 18.471], [8.362, 7.365, 15.763], [2.891, 3.821, 18.826], [8.706, 3.501, 13.145], [6.06, 3.826, 18.634], [6.443, 7.641, 16.35]]}, "structure_after_r2SCAN": {"cell_angstrom": [10.5, 10.5, 30.0], "elements": "O O Si O Si O Si O O O O Si O Si O O Si O O O O O O Si O O O O Si O O O Si Si Si O O Si O O Si O Si O O Si Si O O Si O Si Si O Si Si O O O O O O O O O O O Si O O Si Si Hf O O Hf O Hf Hf O O O O O O Hf O Hf O O O O O Hf Hf O Hf Hf O O Hf Hf O O Hf Hf Hf O O Hf O Hf O O O O O O Hf Hf O O O Hf O Hf O O O O O O O O O O O O Hf O O O Hf Hf O O Po La O O O O Po O O O Po La O O O Po O O Po O Po", "tags": "11100011000100101010111111001111011110100100110001010000101110011011010122222211221222221121222212211121121121211122221212121121112111112112112111111111111111111111111", "positions_angstrom": [[6.58, 2.766, 10.624], [3.267, 5.818, 10.059], [0.577, 6.534, 11.214], [10.055, 2.446, 9.284], [4.059, 4.326, 6.334], [10.076, 6.903, 8.126], [3.355, 6.304, 11.583], [6.288, 8.961, 18.473], [9.13, 8.247, 6.248], [6.52, 6.773, 8.089], [8.006, 0.011, 6.18], [4.4, 8.95, 10.979], [5.602, 4.932, 6.268], [1.937, 6.441, 6.026], [1.13, 7.589, 10.102], [5.473, 0.71, 6.917], [6.27, 5.682, 12.175], [7.048, 4.171, 8.321], [7.176, 6.999, 12.474], [9.766, 10.467, 8.033], [8.943, 0.377, 10.457], [5.567, 8.118, 10.216], [3.433, 9.521, 9.783], [3.304, 0.617, 9.671], [4.074, 3.474, 10.218], [9.836, 7.122, 12.062], [3.003, 5.303, 5.488], [2.064, 6.485, 7.652], [9.132, 0.245, 12.028], [8.752, 3.912, 10.589], [1.603, 3.732, 9.436], [4.645, 5.729, 12.396], [3.913, 1.186, 6.761], [8.382, 7.819, 11.748], [7.283, 4.051, 9.938], [4.786, 9.917, 12.203], [4.769, 2.406, 12.497], [9.46, 9.825, 6.542], [6.538, 5.339, 10.611], [7.665, 1.368, 8.374], [1.809, 9.397, 6.284], [8.102, 7.844, 10.131], [6.841, 5.403, 7.266], [6.835, 9.361, 8.293], [8.548, 9.293, 12.414], [0.094, 3.664, 10.203], [6.793, 7.977, 9.148], [0.389, 10.054, 5.759], [3.007, 0.001, 6.051], [3.807, 2.177, 13.781], [3.948, 2.685, 6.042], [3.062, 4.362, 9.336], [1.074, 7.456, 8.487], [0.328, 6.162, 5.722], [9.141, 1.09, 9.049], [9.542, 6.713, 6.6], [2.287, 1.847, 13.233], [3.537, 4.511, 7.815], [4.784, 1.039, 10.172], [9.714, 3.685, 18.406], [10.585, 5.28, 10.41], [3.166, 1.264, 8.206], [1.465, 8.93, 7.847], [0.45, 2.934, 11.692], [3.446, 7.881, 11.753], [2.218, 7.992, 5.522], [0.232, 0.406, 12.405], [5.051, 2.422, 10.922], [8.254, 5.712, 6.486], [2.125, 1.125, 10.663], [6.946, 0.243, 7.423], [1.309, 1.561, 11.976], [9.629, 8.654, 23.824], [2.626, 2.156, 22.255], [7.875, 4.56, 24.251], [7.878, 0.746, 22.736], [9.624, 2.159, 22.252], [4.377, 0.746, 22.739], [4.346, 4.972, 19.084], [7.878, 1.026, 20.593], [2.626, 7.404, 22.239], [0.878, 9.798, 24.256], [6.19, 8.92, 14.334], [7.881, 9.803, 24.257], [9.628, 4.877, 22.436], [6.128, 8.655, 23.828], [6.126, 10.131, 22.447], [0.879, 5.992, 22.719], [6.808, 4.487, 13.155], [8.081, 3.027, 14.986], [4.374, 9.802, 24.262], [7.895, 8.805, 20.388], [9.633, 7.405, 22.236], [2.628, 3.41, 23.837], [6.127, 3.413, 23.832], [7.875, 2.117, 24.208], [0.993, 4.903, 18.948], [9.626, 3.411, 23.834], [9.629, 10.131, 22.44], [9.643, 0.975, 18.689], [7.884, 10.292, 18.876], [9.627, 2.354, 20.133], [4.379, 2.115, 24.212], [6.25, 1.057, 18.581], [6.165, 7.684, 20.12], [0.878, 0.745, 22.734], [2.655, 2.292, 20.11], [0.901, 6.225, 20.557], [0.877, 7.356, 24.195], [9.605, 7.643, 20.15], [0.878, 4.554, 24.252], [7.808, 5.021, 18.841], [0.841, 8.784, 20.368], [2.418, 8.915, 18.423], [6.128, 4.878, 22.431], [7.88, 7.362, 24.19], [6.123, 2.157, 22.252], [2.629, 4.875, 22.438], [2.574, 7.647, 20.094], [7.878, 5.995, 22.717], [2.64, 6.232, 18.63], [4.379, 4.559, 24.253], [7.897, 6.26, 20.528], [2.627, 8.653, 23.827], [0.876, 0.991, 20.589], [9.59, 3.756, 16.345], [0.873, 2.112, 24.209], [4.372, 6.296, 20.607], [4.354, 8.753, 20.094], [2.434, 1.013, 18.553], [6.129, 7.408, 22.238], [7.955, 10.506, 16.746], [0.868, 3.496, 20.356], [0.832, 4.916, 16.67], [6.107, 6.277, 18.639], [7.847, 3.513, 20.164], [4.381, 7.361, 24.19], [8.021, 4.94, 16.794], [6.087, 2.332, 20.086], [2.627, 10.129, 22.443], [9.711, 6.239, 18.611], [4.357, 1.038, 20.519], [4.378, 5.994, 22.717], [0.836, 10.233, 18.881], [1.833, 6.005, 12.209], [5.691, 6.234, 15.439], [1.721, 5.049, 14.737], [10.497, 7.505, 16.646], [10.203, 4.568, 14.402], [9.608, 8.901, 18.509], [3.86, 3.467, 14.733], [0.513, 9.829, 16.519], [9.494, 0.178, 15.522], [4.526, 9.164, 16.378], [10.308, 1.948, 16.027], [4.421, 3.558, 20.459], [4.232, 9.421, 14.264], [6.016, 4.07, 15.763], [1.675, 6.97, 14.961], [4.363, 0.908, 14.641], [8.353, 1.392, 12.867], [4.305, 10.078, 18.398], [8.61, 7.893, 15.537], [2.717, 3.754, 18.61], [8.656, 3.447, 13.097], [5.948, 3.805, 18.342], [6.609, 7.948, 16.122]]}, "run_times": ["melt and quench of 2 cells with the learned potential PET-MAD, 64 runs (167 atoms): 2,121 to 5,614 s each on 4 vCPUs (AMD EPYC, Intel Xeon).", "r²SCAN relaxation, 128 runs (167 atoms): 525 to 2,650 s each on 16 vCPUs (AMD EPYC, Intel Xeon).", "HSE06 single point, 4 runs (167 atoms): 605 to 1,013 s each on 16 vCPUs (AMD EPYC)."]}